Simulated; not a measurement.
{"formula": "BaRhSn", "space_group": "P2_13", "property": "orbital make-up of the electronic states", "method": {"name": "r²SCAN, with Löwdin's projections of the states", "program": "our DFT code", "known_error": "In our tests on 61 crystals, our DFT code and VASP agreed within 0.05 eV on a centre and 1 point on a share nine times in ten, but another choice of orbitals often changes a share by 10 to 60% of itself, and typically moves a centre by 0.1 eV, or by 0.3 for an early metal's d and 0.7 for a metal's p."}, "notes": ["Our DFT code projects the states on free atoms' orbitals, made orthogonal by Löwdin's method, and our own script averages over energy, so counts and shares are approximate.", "A shell's centre is the mean energy of the middle 80% of its filled states, over all its element's atoms, and its marks are the means around their 10% and 90% points. Its count includes its share of the bonds, so a formally empty shell has one too.", "Energies are from the Fermi level, and states are counted down to −12 eV, or −17 for Ba 5p, Sn 5s and Sn 5p. A shell may have gaps between its marks, so its centre is a mean and needn't be a level. Weight in a distant band can pull a mark far out, and the centre too.", "Densities of states are of both spins, and are converged to about 5%, except beside narrow peaks and in dips. Those at the Fermi level are averaged over about 0.1 eV, so beside a steep edge they take in its tail.", "The rest of the states lies in shells that aren't named, such as most elements' outer s, or in no orbital, as between the atoms. Most metals' empty p shells aren't projected on, so their neighbours' counts and shares take in part of that weight.", "The empty d shell of Ba is projected on for the shares, and not for the counts.", "The d shell of Ba is wide enough to take in part of the neighbours' states, so its weight at the Fermi level can be too high.", "These states are calculated without spin–orbit coupling, which would split Ba 5p and Sn 5p."], "structure": {"cell": {"a": 7.11}, "sites": [["Ba", "4a", 0.0863, 0.0863, 0.0863], ["Rh", "4a", 0.8328, 0.8328, 0.8328], ["Sn", "4a", 0.4053, 0.4053, 0.4053]], "relaxed_in": "r²SCAN", "starting_structure": "a calculated one from the Alexandria database"}, "values": {"filled_shells": {"Ba 5p": {"electrons_per_atom": 6.0, "centre_eV": -13.74, "lower_mark_eV": -13.9, "upper_mark_eV": -13.6}, "Rh 4d": {"electrons_per_atom": 8.7, "centre_eV": -1.94, "lower_mark_eV": -3.1, "upper_mark_eV": -1.0}, "Sn 5s": {"electrons_per_atom": 1.6, "centre_eV": -7.41, "lower_mark_eV": -7.9, "upper_mark_eV": -4.6}, "Sn 5p": {"electrons_per_atom": 3.0, "centre_eV": -2.27, "lower_mark_eV": -3.5, "upper_mark_eV": -0.4}}, "states_at_the_fermi_level_per_eV_per_atom": 0.8, "mean_states_per_eV_per_atom_in_ranges_from_the_fermi_level": {"−1.5 to 0 eV": 0.8, "−0.3 to 0 eV": 0.74, "0 to 0.3 eV": 0.77, "0 to 1.5 eV": 0.46}, "shares_at_the_fermi_level_percent": {"Sn 5p": 35, "Rh 4d": 29, "Ba 5d": 23, "Sn 5s": 3, "the rest": 11}, "states_at_the_fermi_level_per_eV_per_atom_of_its_element": {"Ba 5d": 0.55, "Rh 4d": 0.7, "Sn 5s": 0.065, "Sn 5p": 0.83}}, "ground_state": {"method": "r²SCAN", "program": "our DFT code", "energy_above_hull_meV_per_atom": 31, "magnetic_order": "none"}, "notes_on_the_results": {"notes": ["Within 1.5 eV of the Fermi level the density of states, per eV and atom and averaged over about 0.1 eV, is highest (3.58) at the lower end of that range. Within 1.5 eV of the Fermi level it is lowest (0.19) at +0.80 eV.", "The remaining notes are on the crystal's structure and ground state.", "The crystal lies 31 meV per atom above another structure of this formula, one from OQMD in space group P2_1/c."]}, "run_times": {"this_property": ["Our DFT code, r²SCAN single point with density of states, 2 runs (12 atoms, 5×5×5 k-mesh, 10×10×10 k-mesh for the density of states): 64 to 82 s each on 16 vCPUs (Intel Xeon).", "Of these, the runs added for the analysis of the shells (methods run: r²SCAN) used 17 vCPU-minutes.", "Of these, the runs added for the analysis of the Fermi level (methods run: r²SCAN) used 22 vCPU-minutes.", "A calculation may also rest on runs that weren't added for it."]}}